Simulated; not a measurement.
{"formula": "InSiSe3", "space_group": "C2/m", "property": "point defect", "of": {"defect": "interstitial H"}, "method": {"name": "DD-RSH-CAM supercell at one k-point, with the atoms held where r²SCAN+rVV10 left them after a search in PBEsol, and corrected for its size", "program": "VASP 6.6.1, with our DFT code for the band gap and the permittivities, and pydefect 0.10.1 for the correction", "known_error": "Hydrogen's levels were 0.13 eV from measured ones on average in eight semiconductors."}, "notes": ["Charges from +1 to −1 were calculated, in a supercell of 50 atoms whose images lie 10.4 Å apart. There, at one mean-value k-point, away from Γ, VASP relaxed 14 defect structures with PBEsol, and then, with r²SCAN+rVV10, the best at each charge that the defect held. A relaxation stops, often at its first step in the second functional, once it is predicted to gain under 4 meV more in the first or 8 meV in the second, and that gain is counted. One that runs out of steps may have up to 50 meV left. The size correction (after Kumagai and Oba) uses a static permittivity of 8.6 to 19.3 by axis.", "Only its likeliest places were calculated, so a lower one may have been missed. Only the nearest neighbours are listed, so longer bonds may be left out."], "caution": "The crystal's structure or ground state is in some doubt; see the notes after the results.", "structure": {"cell": {"a": 13.063, "b": 3.724, "c": 10.424, "beta": 91.78}, "sites": [["In", "4i", 0.0912, 0, 0.4362], ["Si", "4i", 0.403, 0, 0.2054], ["Se", "4i", 0.1432, 0, 0.9197], ["Se", "4i", 0.3118, 0, 0.3888], ["Se", "4i", 0.4239, 0, 0.7574]], "relaxed_in": "r²SCAN+rVV10", "starting_structure": "a calculated one from the Alexandria database"}, "values": {"host_band_gap_eV": 1.44, "stable_charges": [1, -1], "transition_levels": [{"charges": "+1/-1", "above_valence_band_eV": 0.87, "below_conduction_band_eV": 0.57}]}, "ground_state": {"method": "r²SCAN+rVV10", "program": "our DFT code", "energy_above_hull_meV_per_atom": 112, "magnetic_order": "none"}, "notes_on_the_results": {"notes": ["VASP then ran DD-RSH-CAM on three of the defect's structures and on the perfect cell, with the atoms held. Those are the states that were stable in r²SCAN or might become so, and the hybrid hasn't tested any other charge. The valence-band top is the perfect cell's highest level, moved by r²SCAN's step from its k-point to the true top, and the gap of 1.4 eV is DD-RSH-CAM's by our DFT code. DD-RSH-CAM's share of exact exchange falls from 100% at short range to 13% at long range, which is the inverse of the crystal's electronic permittivity, and is half way between at 0.4 Å.", "As the Fermi level rises through the gap, the defect's charge goes from +1 to −1. (+1/−1) lies 0.87 eV above the valence-band top and 0.57 eV below the conduction-band bottom. It takes more than one electron at once (negative U), and there the charge 0 lies 0.16 eV higher.", "Counting from the valence-band top, the study from r²SCAN+rVV10's energies, in HSE06's gap of 1.3 eV, has (+1/−1) at 0.65 eV. That puts (+1/−1) 0.61 eV below HSE06's conduction-band bottom.", "At a charge of +1, it has 1 Se at 1.57 Å. At a charge of −1, it has 1 Si at 1.47 Å.", "The remaining notes are on the crystal's structure and ground state.", "The crystal lies 112 meV per atom above another structure of this formula, one built by analogy with a form of InSiTe₃, in space group P-31m.", "At its size, the gap in r²SCAN+rVV10 is typically 20 to 40% too narrow, by our tests, and can be under half the real one."]}, "run_times": {"this_property": ["Our DFT code, r²SCAN DFPT permittivity and Born charges with their ground state (10 atoms, 96 k-points, further k-points of its own for the field's response): 38 s on 16 vCPUs (AMD EPYC).", "Our DFT code, RPA@r²SCAN dielectric matrix at one q-point with its ground state (10 atoms, 3 k-points, 1,057 empty bands, 150 eV screening cutoff): 30 s on 16 vCPUs (Intel Xeon).", "Our DFT code, DD-RSH-CAM single point (10 atoms, 80 k-points): 1.8 min on 16 vCPUs (AMD EPYC).", "Our DFT code, DD-RSH-CAM's screened stand-in single point with band energies (10 atoms, 80 k-points, bands at 4 k-points): 4.5 min on 16 vCPUs (Intel Xeon).", "Our DFT code, r²SCAN single point, 2 runs (10 atoms): 14 s (40 k-points) and 23 s (160 k-points) on 4 vCPUs (AMD EPYC).", "Our DFT code, r²SCAN single point with band energies (10 atoms, 40 k-points, bands at 100 k-points): 13 s on 16 vCPUs (AMD EPYC).", "Our DFT code, r²SCAN single point with band energies, 2 runs (10 atoms, 40 k-points): 21 s (bands at 54 k-points) and 25 s (bands at 50 k-points) on 4 vCPUs (AMD EPYC).", "Our DFT code, HSE06 single point with band energies (10 atoms, 80 k-points, bands at 4 k-points): 3.2 min on 16 vCPUs (AMD EPYC).", "Our DFT code, r²SCAN single point with band energies (10 atoms, 96 k-points, bands at 4 k-points): 28 s on 4 vCPUs (Intel Xeon).", "Our DFT code, r²SCAN DFPT Γ-point phonons, permittivity and Born charges with their ground state (10 atoms, 96 k-points, further k-points of its own for the field's response): 44 s on 16 vCPUs (AMD EPYC).", "pydefect, finite-size charge corrections, 16 runs: 2 to 3 s each on 4 vCPUs (AMD EPYC), summing to 33 s.", "Its runs, timed or not, include those on the perfect crystal, and the semilocal search for the defect's structures."]}}